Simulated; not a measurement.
{"formula": "Al2W3O12", "space_group": "Pbcn", "property": "the elastic constants, and the bulk, shear and Young's moduli", "method": {"name": "small strains, starting from the crystal as relaxed in PBE+D3", "program": "our DFT code", "run_in": "PBE+D3", "as_run": ["Our DFT code strained the relaxed crystal, in PBE+D3."], "in_general": "The cell is strained slightly along each independent direction, its atoms are relaxed, and the elastic constants are read from the stresses, in the ground state's own method and magnetic order. The moduli are Hill's means for a dense polycrystal at 0 K. They say how a perfect crystal gives at first, and nothing of when it yields or breaks. Our DFT code, VASP or ABINIT gives the forces and stresses, and our own scripts fit the constants to them. Outside our DFT code they also relax the atoms, and they correct VASP's stress for its cutoff."}, "notes": ["Our DFT code strained the relaxed crystal, in PBE+D3."], "caution": "Some of these results are doubtful; see the notes after them.", "structure": {"cell": {"a": 12.638, "b": 9.116, "c": 9.196}, "sites": [["Al", "8d", 0.1201, 0.2503, 0.0352], ["W", "4c", 0, 0.5243, 0.25], ["W", "8d", 0.1449, 0.1021, 0.3802], ["O", "8d", 0.0202, 0.18, 0.4255], ["O", "8d", 0.064, 0.3649, 0.8824], ["O", "8d", 0.0969, 0.4102, 0.1659], ["O", "8d", 0.1403, 0.0915, 0.9062], ["O", "8d", 0.1719, 0.1363, 0.1927], ["O", "8d", 0.2436, 0.1813, 0.4937]], "relaxed_in": "PBE+D3", "starting_structure": "a calculated one from the Materials Project"}, "values": {"bulk_modulus_in_GPa": null, "shear_modulus_in_GPa": null, "Young's_modulus_in_GPa": null}, "notes_on_the_results": {"notes": ["Stiffness: a strain of about 1% moves atoms by up to 0.19 Å, too far for the stresses to be taken as linear in it, so there are no reliable elastic constants. The crystal is very soft along that motion, or unstable. Atoms of the site O4 move furthest, one of them roughly along a, under the strain ε₃ = −1%, ε₆ = +1.5% (x along a and y in the plane of a and b).", "A linear fit to the stresses all the same gives, in GPa, C₁₁ = 78.9, C₁₂ = 13.2, C₁₃ = 9.1, C₂₂ = 134, C₂₃ = 35.7, C₃₃ = 117, C₄₄ = 48.9, C₅₅ = 32.9, C₆₆ = 26.1 (atoms relaxed under strains of about 1%, x along a and y in the plane of a and b). Hill's mean of those gives a bulk modulus of 47.4 GPa and a shear modulus of 38.3 GPa. These numbers may be far off, and don't count as results."], "on_the_method": {"caveats": ["D3's coefficients change steeply with this crystal's size, which may have given it a false cell, energy, modulus or magnetic order."]}}, "run_times": {"this_calculation": ["Our DFT code, PBE+D3 relaxation in a fixed cell for the elastic constants, 6 runs (68 atoms, 24 k-points): from 44 s (5 steps) to 92 s (8 steps) on 16 vCPUs, summing to 6.4 min."]}}